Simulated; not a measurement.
{"formula": "Ca2Pt3Au4", "space_group": "Fmmm", "property": "Mössbauer parameters", "of": {"nucleus": "197Au"}, "method": {"name": "r²SCAN", "program": "dft", "known_error": "Those of linear gold(I) were 11 to 38% too small, and those of square-planar gold(III) up to 1.9 mm/s off, most of all where the measured one is near zero."}, "notes": ["Spin–orbit coupling is left out, which can move the gradients at and beside Pt and Au. In our tests it moved some heavy elements' by next to nothing, and Bi's in Bi₂Se₃ by over half."], "structure": {"cell": {"a": 5.346, "b": 9.275, "c": 13.762}, "sites": [["Ca", "8i", 0, 0, 0.3731], ["Pt", "4a", 0, 0, 0], ["Pt", "8e", 0.25, 0.25, 0], ["Au", "16m", 0, 0.1593, 0.1731]], "relaxed_in": "r²SCAN", "starting_structure": "a calculated one from the Alexandria database"}, "values": {"sites": {"Au": {"isomer_shift_mm_per_s": null, "quadrupole_splitting_mm_per_s": -2.18, "Vzz_1e21_V_per_m2": -19.5, "asymmetry": 0.59, "Vzz_axis": "towards a neighbouring Pt"}}}, "ground_state": {"method": "r²SCAN", "program": "dft", "energy_above_hull_meV_per_atom": 2, "magnetic_order": "none"}, "notes_on_the_results": {"notes": ["The parameters are for atoms at rest. Velocities are for the γ ray of 77.3 keV. The splitting has the sign of eQVzz, for the ground level's tabulated quadrupole moment Q of +547 mb (Stone, IAEA, INDC(NDS)-0833, 2021).", "At Au the isomer shift comes out as +2.07 mm/s.", "By Löwdin's projections in the DFT code, Au's d orbitals hold 9.72 electrons, and dxy + dx²−y² − (dxz + dyz)/2 − dz² is +0.05, with z along the axis of Vzz. These counts move charge from anions to cations, so they compare only between sites with like neighbours, and to about 0.03 electron. A positive imbalance makes Vzz more positive, but uneven p orbitals, which aren't counted, often outweigh it.", "The isomer shift is against a source in Pt, from the density at the nucleus by a straight line that is fitted to the measured shifts of 12 sites. It misses those by nearly a fifth of their range, so the shift isn't given as a value."]}, "run_times": {"this_property": ["r²SCAN single point with electric field gradients (9 atoms, 2,592 k-points): 61 s on 16 vCPUs (Intel Xeon).", "r²SCAN single point with electric field gradients on a coarser k-mesh as a check (9 atoms, 1,152 k-points): 2.0 min on 4 vCPUs (Intel Xeon).", "r²SCAN single point (9 atoms, 600 k-points): 39 s on 4 vCPUs (AMD EPYC).", "Together these used 27 vCPU-minutes."]}}